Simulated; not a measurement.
{"formula": "PtGe2", "space_group": "Pnnm", "property": "dilute substitutional solute", "of": {"solute": "As"}, "method": {"name": "r²SCAN supercell, relaxed in a fixed cell and corrected for its strain", "program": "dft", "known_error": "In pure non-magnetic metals, plain r²SCAN missed 22 measured heats of solution by 0.13 eV on average and up to 0.5, 32 changes of volume by 0.6 Å³ and up to 3.8, with transition metals' the worst, and 18 bindings with a vacancy by 0.07 eV and up to 0.2, and all three heats at saturation were 0.3 to 0.7 eV too high; no compound was checked."}, "notes": ["One atom of As took the place of one of Ge or Pt in a supercell of 48 atoms that repeats every 10.3 Å, and the atoms were relaxed in the fixed cell. Each of two unlike sites was calculated.", "The values leave out spin–orbit coupling."], "caution": "The crystal's structure or ground state is in some doubt; see the notes after the results.", "structure": {"cell": {"a": 5.763, "b": 6.227, "c": 2.962}, "sites": [["Pt", "2a", 0, 0, 0], ["Ge", "4g", 0.168, 0.3732, 0]], "relaxed_in": "r²SCAN", "starting_structure": "a measured one from the Crystallography Open Database"}, "values": {"replaces": "Ge", "heat_of_solution_from_its_element_eV": -0.22, "chemical_potential_of_the_replaced_atom_for_that_heat_from_its_element_eV": 0.0, "heat_of_solution_at_saturation_eV": 0.17, "change_of_volume_Å3_per_solute_atom": 0.1}, "ground_state": {"method": "r²SCAN", "program": "dft", "energy_above_hull_meV_per_atom": 16, "magnetic_order": "none"}, "notes_on_the_results": {"notes": ["Its heat of solution on Ge is −0.22 eV, counted from black As (space group Cmce, not its usual form), so dissolving it gives off heat. That is for the growth of the host that favours the solute most, with a chemical potential, counted from the element at 0 K, of 0.00 eV for Ge, in equilibrium with elemental Ge. The heat would be 1.19 eV on Pt, in the growth that favours each. At saturation the heat on Ge is 0.17 eV, with chemical potentials, counted from the elements at 0 K, of −0.40 eV for As and 0.00 eV for Ge, in equilibrium with elemental Ge, solid Pt₂Ge₃ from the Materials Project and solid PtGeAs (structure by analogy). That heat depends on how stable solid PtGeAs really is, for which only a predicted structure was used. The higher the heat at saturation, the less dissolves.", "With the As on Ge, relaxing moves the nearest atoms: 3 Ge by 0.04 Å outwards on average; 3 Pt by 0.01 Å inwards. The As ends 0.02 Å off the site, and as nearest neighbours has 3 Ge at 2.50 to 3.01 Å and 3 Pt at 2.53 Å. By the cell's stress and the host's bulk modulus, each atom of As would hardly change the crystal's volume, by 0.1 Å³. This state has no moments, and no run started with one on the solute.", "On Pt the As would change the volume by +8.6 Å³, and has 6 Ge at 2.71 to 2.75 Å and 2 Pt at 2.90 Å.", "No site between the atoms was calculated. Each cell was relaxed again after the As had been pushed 0.3 Å off its place, so that no symmetry could hold it. That gained no more than 0.02 eV. A lower form may still have been missed. Zero-point motion and the entropy of vibrations are left out.", "The remaining notes are on the crystal's structure and ground state.", "Learned potentials relaxed some other structures of this formula and put them higher, and DFT didn't calculate them, so one may still be lower."]}, "run_times": {"this_property": ["Choice of a supercell: 3 s on 16 vCPUs (AMD EPYC).", "r²SCAN single point (6 atoms, 1,536 k-points): 19 s on 4 vCPUs (AMD EPYC).", "r²SCAN single point, 2 runs (6 atoms, 1,536 k-points): 28 s each on 4 vCPUs (AMD EPYC).", "r²SCAN single point, 4 runs (48 atoms): from 40 s (3×3×3 k-mesh, spin-polarised) to 1.7 min (192 k-points) on 16 vCPUs (AMD EPYC), summing to 4.9 min.", "r²SCAN relaxation in a fixed cell, 6 runs (48 atoms, 3×3×3 k-mesh): from 21 s (4 steps) to 84 s (7 steps) on 16 vCPUs (AMD EPYC), summing to 5.2 min.", "Together these used 2.8 vCPU-hours.", "Its runs, timed or not, include those on the perfect crystal, but not any shared ones behind its elements' energies and its competing phases."]}}